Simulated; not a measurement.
{"material": "amorphous Ge₁₇Se₆₈Te₁₅", "nominal_atomic_percent": {"Ge": 17.0, "Se": 68.0, "Te": 15.0}, "how_its_cells_were_made": "A learned potential (a NEP) cooled 6 melts of about 100 atoms (starting temperature 1200 K) at 0.7 K/ps, under 0.3 GPa, and another, PET-MAD, annealed them. VASP, in r²SCAN+rVV10 without spin, then relaxed each glass's atoms and volume at 0 K. The melts were cooled under a load, which was chosen to bring six trial glasses near their measured densities. So fast a quench leaves more disorder than a real glass has, and the composition may really crystallise or unmix.", "cell": "Number 1 of 6. One cell's values scatter about the glass's.", "atoms_in_the_cell": {"Ge": 17, "Se": 68, "Te": 15}, "structure": {"method": "A learned potential's quench, last relaxed in r²SCAN+rVV10 by our DFT code.", "cubic_cell_side_angstrom": 14.602, "positions_angstrom": {"Ge": [[2.89, 12.42, 8.81], [6.04, 7.11, 7.28], [11.88, 10.96, 14.0], [5.79, 3.78, 5.46], [5.61, 5.72, 13.23], [0.24, 10.95, 4.7], [3.53, 6.24, 4.95], [9.17, 3.16, 13.64], [11.6, 3.71, 11.22], [13.98, 6.14, 10.31], [13.14, 11.81, 7.8], [3.5, 13.58, 0.0], [12.44, 12.28, 10.76], [11.78, 5.9, 8.35], [1.56, 0.43, 1.99], [2.14, 8.82, 2.89], [2.38, 5.95, 12.27]], "Se": [[5.58, 0.38, 4.66], [4.16, 7.47, 12.6], [2.39, 10.16, 8.53], [11.92, 7.32, 10.26], [7.89, 8.39, 13.45], [2.53, 1.15, 9.27], [9.72, 8.34, 3.1], [10.6, 3.96, 9.07], [4.67, 8.18, 5.68], [8.36, 1.01, 1.6], [1.7, 0.53, 14.24], [3.29, 13.46, 6.63], [10.17, 0.96, 13.42], [2.41, 2.51, 2.85], [7.15, 5.03, 6.92], [0.25, 9.47, 1.58], [9.07, 13.14, 5.7], [2.55, 10.43, 4.57], [3.28, 11.72, 13.27], [11.83, 13.52, 8.8], [4.03, 8.0, 1.76], [7.84, 8.72, 7.21], [4.99, 12.75, 9.81], [0.86, 7.57, 11.42], [14.15, 6.31, 0.37], [7.41, 12.75, 2.12], [1.43, 6.79, 3.95], [2.13, 4.88, 14.38], [8.97, 3.29, 1.4], [10.75, 10.98, 11.9], [8.7, 11.7, 9.17], [9.58, 5.97, 3.12], [6.79, 4.91, 11.31], [8.55, 0.66, 8.96], [4.31, 3.87, 14.09], [7.23, 2.02, 4.81], [10.49, 4.95, 12.91], [3.26, 13.4, 2.38], [13.34, 13.66, 12.47], [8.8, 8.15, 9.25], [3.12, 5.06, 7.01], [14.03, 0.06, 3.03], [7.17, 6.59, 0.19], [14.11, 11.73, 13.61], [12.59, 2.26, 6.81], [2.72, 4.43, 10.47], [5.06, 7.13, 9.41], [4.99, 4.98, 3.58], [13.69, 9.03, 5.56], [14.11, 10.88, 9.78], [5.56, 0.03, 13.93], [10.88, 12.29, 1.13], [8.64, 13.58, 10.62], [1.25, 13.84, 9.81], [0.15, 12.72, 6.29], [11.89, 8.71, 2.33], [11.28, 1.36, 11.37], [6.03, 1.34, 1.22], [14.34, 11.66, 2.46], [13.93, 4.0, 11.35], [8.63, 11.86, 0.33], [13.68, 2.53, 0.1], [11.73, 8.65, 14.58], [3.81, 2.88, 6.46], [10.49, 6.68, 6.54], [7.18, 2.84, 12.35], [11.22, 13.7, 4.82], [14.11, 5.68, 7.96]], "Te": [[0.56, 3.57, 4.15], [7.7, 9.9, 10.78], [5.74, 13.79, 7.16], [8.14, 11.37, 4.19], [0.4, 1.74, 6.21], [11.64, 10.27, 6.39], [12.39, 0.53, 1.01], [5.69, 10.43, 13.68], [12.95, 4.54, 1.48], [6.2, 1.53, 8.64], [11.13, 1.64, 4.79], [5.47, 10.09, 1.77], [3.45, 2.2, 11.47], [11.49, 5.24, 4.63], [4.91, 9.76, 9.55]]}}, "density": {"method": "The volume that VASP's r²SCAN+rVV10 gave after the learned potential's quench.", "known_error": "It was about 4% under the measured density in 32 chalcogenide glasses and films.", "g_per_cm3": 4.54}, "thermal_conductivity": {"method": "Calculated by the harmonic theory of Allen and Feldman, in r²SCAN+rVV10 without spin, by our plane-wave PAW DFT code. That relaxed the cell's atoms again at its volume, to 0.003 eV/Å, and found its force constants by perturbation theory, at 300 eV and Γ. They were interpolated to 4×4×4 wavevectors. The long-ranged forces of the Born charges are left out in this cell, where the filled and empty levels at that k-point, which may be a defect's, lie within 0.5 eV, and the levels there are smeared by 0.05 eV. A mode's diffusivity sums its couplings to the others by the heat flux, and we gave that sum's delta function a Gaussian's standard deviation of 0.35 meV, which is four spacings of the lower half of the modes. The modes have Bose–Einstein statistics, and the structure is frozen at every temperature. Anharmonicity, the long free paths of sound waves, any electrons' heat and a film's interfaces are left out.", "known_error": "It usually reads low, and it failed its check on changes. For about 35 chalcogenide glasses and films at room temperature, it gave a median of about 0.75 of the measured value, and 0.6 to 1.15 for eight in ten. Most bulk selenides read about 0.7, as did Ge₂Sb₂Te₅, the best-measured film, while one laboratory's films and two Te-rich glasses mostly read high. It followed the changes among bulk Ge–Ga–Se glasses, but among like tellurides it did worse than assuming none. Other temperatures are unchecked, and many such glasses soften or crystallise below 600 K.", "at_300_k_w_per_m_k": 0.127, "along_x_y_and_z_at_300_k_w_per_m_k": [0.12, 0.141, 0.12], "by_temperature_w_per_m_k": {"100 K": 0.118, "150 K": 0.123, "200 K": 0.125, "250 K": 0.126, "300 K": 0.127, "400 K": 0.127, "500 K": 0.128, "600 K": 0.128}}, "run_times": ["r²SCAN+rVV10 relaxation, perturbation theory and Allen–Feldman sums in our DFT code (100 atoms): 1,276 s on 16 vCPUs (AMD EPYC)."]}